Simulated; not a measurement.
{"formula": "CsCuS4", "space_group": "P2_12_12_1", "property": "relaxed structure and formation energy", "method": {"name": "r²SCAN+rVV10", "program": "dft", "known_error": "On compounds with a large volume per atom in our tests, it missed measured formation enthalpies by 0.06 eV per atom and volumes by 1.7% on average. Its competing phases and elements may have used any of our builds. Put on one zero, their energies agreed within 0.13 meV per atom in nine of ten, but about one magnetic run in fifty ended in another state."}, "notes": ["A learned potential took the relaxation's first steps, and DFT finished it. No distortion of lower symmetry was looked for, except any that an order of spins or orbitals brings, so the crystal may be unstable against one.", "The hull is built from a list of measured and predicted phases of these elements, in the same method. Most of those were relaxed by a learned potential and then loosely by DFT, which in a few left the potential's cell as it was.", "In our tests the cohesive energies of 22 transition metals missed by 0.4 eV per atom on average, and a compound carries its elements' errors in proportion.", "A label such as S1 counts that element's sites, in the structure's order.", "The formation energy is relative to bcc Cs, fcc Cu and orthorhombic S₈.", "Our list of phases has no other structure of this formula, so none was compared.", "r²SCAN+rVV10 puts Cu's and Ag's filled d levels too high, so such a compound's gap is typically 0.6 to 1.1 eV too narrow, and can close."], "structure": {"cell": {"a": 5.208, "b": 8.713, "c": 13.472}, "sites": [["Cs", "4a", 0.1633, 0.0713, 0.3353], ["Cu", "4a", 0.0338, 0.1423, 0.0623], ["S", "4a", 0.0682, 0.568, 0.9239], ["S", "4a", 0.1212, 0.706, 0.5926], ["S", "4a", 0.1506, 0.3597, 0.8486], ["S", "4a", 0.1818, 0.9007, 0.0963]], "relaxed_in": "r²SCAN+rVV10", "before_relaxation": {"source": "a measured one from the Crystallography Open Database", "space_group": "P2_12_12_1", "cell": {"a": 5.25, "b": 8.709, "c": 13.45}, "sites": [["Cs", "4a", 0.1601, 0.0733, 0.3355], ["Cu", "4a", 0.0397, 0.1418, 0.0601], ["S", "4a", 0.0684, 0.5648, 0.9226], ["S", "4a", 0.1177, 0.7044, 0.5954], ["S", "4a", 0.1444, 0.3604, 0.8467], ["S", "4a", 0.1867, 0.8992, 0.0967]]}}, "values": {"formation_energy_eV_per_atom": -0.553, "energy_above_hull_meV_per_atom": 5, "cohesive_energy_eV_per_atom": 3.42, "band_gap_eV": 1.97, "gap_is_direct": false, "least_direct_gap_eV": 2.0, "density_g_per_cm3": 3.53, "volume_Å3_per_atom": 25.47, "magnetic_order": "none", "dimensions_of_bonding": 3, "is_polar": false, "nearest_neighbours_Å": {"S–S": 2.05, "Cu–S": 2.27, "Cs–S": 3.46}, "neighbours": {"Cs": "11 S at 3.46 to 3.96 Å and 2 Cu at 3.79 and 3.91 Å [1 more S at 4.26 Å]", "Cu": "4 S at 2.27 to 2.33 Å [CuS₄ tetrahedron, angles 100 to 126°; 1 more S at 3.04 Å]", "S1": "2 S at 2.05 and 2.12 Å (104° apart) and 2 Cs at 3.46 and 3.64 Å", "S2": "1 S at 2.10 Å, 2 Cu at 2.27 and 2.31 Å and 3 Cs (1 at 3.53, 1 at 3.84 and 1 at 3.96 Å)", "S3": "2 S at 2.10 and 2.12 Å, 1 Cu at 2.33 Å and 3 Cs (1 at 3.60, 1 at 3.69 and 1 at 3.88 Å)", "S4": "1 S at 2.05 Å, 1 Cu at 2.29 Å (S–S–Cu 100°) and 3 Cs (1 at 3.51, 1 at 3.55 and 1 at 3.62 Å)"}, "shortest_distances_of_other_pairs_Å": {"Cu–Cu": 3.62}, "lowest_mixture_of_other_formulas": [{"formula": "Cs2S5", "space_group": "P2_12_12_1", "share_of_atoms": 0.53, "formation_energy_eV_per_atom": -0.779, "structure_is_from": "the Materials Project"}, {"formula": "CuS2", "space_group": "Pnnm", "share_of_atoms": 0.364, "formation_energy_eV_per_atom": -0.214, "structure_is_from": "the Materials Project"}, {"formula": "CsCu3S3", "space_group": "Pm-3n", "share_of_atoms": 0.106, "formation_energy_eV_per_atom": -0.623, "structure_is_from": "Alexandria"}], "energy_above_that_mixture_meV_per_atom": 5}, "measured": ["Measured at an unlisted temperature: a = 5.250 Å, b = 8.709 Å and c = 13.450 Å (Zeitschrift für Kristallographie 210, 776, 1995; COD 8104112). The relaxed volume is 0.6% smaller. In the measured cell, the relaxed fractional coordinates put every atom within 0.05 Å of its measured place.", "Measured: volume 25.62 Å³/atom (diffraction)."], "notes_on_the_results": {"notes": ["Through its 4 S, Cu shares corners with 2 Cu (Cu–S–Cu 105°). That count leaves out Cs.", "The relaxed crystal is itself among the listed phases, one from the Materials Project, and the Materials Project or the COD lists a sample in its space group.", "No moments survive from a start with parallel spins.", "The band gap is indirect, from a point near k = (0.36, 0.02, 0) to the zone-boundary point k = (0.5, 0.5, 0). The least direct gap lies at the zone-boundary point k = (0.5, 0.5, 0). Here k is in the reciprocal axes of the conventional cell."]}, "run_times": {"relaxation_and_ground_state": ["The learned potential PET-MAD, first guess at the structure, which DFT may not use (24 atoms): 16 s on 4 vCPUs (AMD EPYC).", "r²SCAN+rVV10 single point, 2 runs (24 atoms): 19 s (60 k-points) and 20 s (16 k-points, spin-polarised) on 16 vCPUs (AMD EPYC).", "r²SCAN+rVV10 relaxation (24 atoms, 16 k-points, 7 steps): 19 s on 16 vCPUs (AMD EPYC).", "r²SCAN+rVV10 single point with band energies, 3 runs (24 atoms, 16 k-points): from 16 s (bands at 14 k-points) to 30 s (bands at 48 k-points) on 16 vCPUs (AMD EPYC), summing to 65 s.", "Together these used 34 vCPU-minutes."]}}